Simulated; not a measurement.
{"formula": "Ba7Bi4O", "space_group": "C2/m", "property": "electric field gradients and quadrupole couplings", "method": {"name": "r²SCAN+rVV10", "program": "dft", "known_error": "In our tests on 74 crystals, 83 quadrupole couplings of various elements lay typically 10% from the measured ones, and within 25% four times in five, though small ones can be far off."}, "notes": ["The gradients are for atoms at rest. Vzz is the tensor's principal value of largest size. A coupling is the size of eQVzz/h, for the isotope's tabulated quadrupole moment Q (Stone, IAEA, INDC(NDS)-0833, 2021, and for Bi arXiv:2503.19488). A site's number counts its element's sites in the structure's order. The gradients are calculated with harder PAW data than usual, which can change the gradients at elements other than Bi by about a tenth.", "Spin–orbit coupling is left out, which can move the gradients at and beside Bi. In our tests it moved some heavy elements' by next to nothing, and Bi's in Bi₂Se₃ by over half.", "The remaining notes are on the crystal's structure and ground state.", "Without spin–orbit coupling, the gap in r²SCAN+rVV10 of a compound of Pb, Bi or Po can be far wider than the real one, as it is in PbTe and Bi₂Te₃.", "With spin–orbit coupling a gap in r²SCAN+rVV10 is usually too narrow, so it needn't be nearer the real one than the gap without."], "caution": "Some of these results are doubtful; see the notes after them.", "structure": {"cell": {"a": 18.306, "b": 5.809, "c": 12.492, "beta": 127.83}, "sites": [["Ba", "2a", 0, 0, 0], ["Ba", "4i", 0.1411, 0, 0.5367], ["Ba", "4i", 0.2907, 0, 0.1395], ["Ba", "4i", 0.4318, 0, 0.7636], ["Bi", "4i", 0.0806, 0, 0.7864], ["Bi", "4i", 0.2215, 0, 0.3361], ["O", "2b", 0, 0.5, 0]], "relaxed_in": "r²SCAN+rVV10", "starting_structure": "a calculated one from the Alexandria database"}, "values": {"sites": {"Ba1": {"Vzz_1e21_V_per_m2": 6.52, "asymmetry": 0.7, "isotope": "137Ba", "quadrupole_coupling_size_MHz": 37.2, "highest_NQR_line_MHz": 20.1}, "Ba2": {"Vzz_1e21_V_per_m2": 2.0, "asymmetry": 0.92, "isotope": "137Ba", "quadrupole_coupling_size_MHz": 11.4, "highest_NQR_line_MHz": 6.45}, "Ba3": {"Vzz_1e21_V_per_m2": 2.31, "asymmetry": 0.79, "isotope": "137Ba", "quadrupole_coupling_size_MHz": 13.2, "highest_NQR_line_MHz": 7.24}, "Ba4": {"Vzz_1e21_V_per_m2": -8.33, "asymmetry": 0.1, "isotope": "137Ba", "quadrupole_coupling_size_MHz": 47.5, "highest_NQR_line_MHz": 23.8}, "Bi1": {"Vzz_1e21_V_per_m2": 7.96, "asymmetry": 0.44, "Vzz_axis": "towards a neighbouring Ba", "isotope": "209Bi", "quadrupole_coupling_size_MHz": 81.2, "highest_NQR_line_MHz": 13.3}, "Bi2": {"Vzz_1e21_V_per_m2": 10.3, "asymmetry": 0.71, "Vzz_axis": "towards a neighbouring Ba", "isotope": "209Bi", "quadrupole_coupling_size_MHz": 105, "highest_NQR_line_MHz": 16.8}, "O": {"Vzz_1e21_V_per_m2": -4.14, "asymmetry": 0.11, "isotope": "17O", "quadrupole_coupling_size_MHz": 2.56, "highest_NQR_line_MHz": 0.768}}}, "ground_state": {"method": "r²SCAN+rVV10", "program": "dft", "energy_above_hull_meV_per_atom": 110, "magnetic_order": "none"}, "notes_on_the_results": {"notes": ["By Löwdin's projections, Bi1's p orbital along the axis of Vzz holds 1.34 electrons, and the two across it 1.34 each on average; Bi2's p orbital along the axis of Vzz holds 1.32 electrons, and the two across it 1.32 each on average. These counts move charge from anions to cations, so they compare only between sites with like neighbours, and to about 0.03 electron. In our tests an imbalance of under 0.2 electron followed the gradient poorly.", "Where the asymmetry is near 1, Vzz's sign and axis say little."]}, "run_times": {"this_property": ["r²SCAN+rVV10 single point with electric field gradients (12 atoms, 81 k-points, 800 eV cutoff): 43 s on 16 vCPUs (AMD EPYC).", "r²SCAN+rVV10 single point (12 atoms, 81 k-points): 16 s on 16 vCPUs (AMD EPYC).", "Together these used 16 vCPU-minutes."]}}